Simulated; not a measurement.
{"step": "MoOCl* → MoCl* + O*", "covered_by": "O*, 12 in the cell, or 10.7 a nm²", "face": "Mo(110)", "about": "Part of a network of reactions for the thermal atomic layer deposition of Mo on itself. The slab was cut from the crystal at rev-vdW-DF2's lattice (a = 3.149 Å), and is 6.7 Å thick, with its lowest 50% of atoms held. In rev-vdW-DF2's tests of this slab with Cl, CO and an adatom, a finer k-mesh than the energies' moved an energy of adsorption by up to 0.03 eV (1.5%), a wider cell (where the site was the same) by 0.02 eV (0.8%), and more held layers by 0.02 eV (0.9%), where the percentages are of those energies' mean size. ", "method": "Plane-wave PAW DFT in our DFT code. rev-vdW-DF2 made the structures and vibrations, from starts that learned potentials proposed, and r²SCAN+rVV10, optB88-vdW and RPBE are single points on those structures. optB88-vdW is close kin to rev-vdW-DF2, so their agreement shows little. RPBE has no dispersion, so it binds large fragments too weakly, to the slab and to each other. A star marks what is adsorbed. Energies are electronic, with no zero-point energy unless they say so. PET-MAD ran with D3 dispersion. The slab is Mo64, with its lowest 32 atoms held, in a cell of 1.12 nm² by 22.5 Å, with a dipole correction. Its k-mesh is 2×2 shifted for structures and 3×3 for energies, which are extrapolated from a Gaussian smearing of 0.2 eV. Each energy had a search for lower electronic states. rev-vdW-DF2's also tested for a magnet, and the other methods have spin only where it found one. In a bond or a structure the slab's atoms are marked (s) and the layer's (l), and z is from the slab's highest atom under the layer alone. Atoms count as bonded within 1.22 times the sum of their covalent radii plus 0.1 Å, and hollows of different stacking aren't told apart. Wavenumbers are with the slab held still, so by the reduced mass the stretch of a bond to one of its atoms is too low, by up to about half where that atom is much the lighter. The layer is held still too, so the stretch of a heavy atom's bond to one of its light atoms can be several times too low. The layer's copies are spectators, and whatever the equation names is added to them. Every structure has that same count, which stay whole on the slab but are arranged anew, and its energy is taken against the layer alone, as its own search arranged it, which needn't be the lowest way. What is added can squeeze the spectators into the rest of a small cell, which can cost more than on a wide face at this coverage. Only a metal atom that is added, bare or in a complex, may bond to spectators, and not if one of its ligands is their like. Any other bond to one counts as another species, and so as another step. Whether such a layer would form, or last at a process's temperature, isn't tested here. Each reactant and product is at its lowest found, in a cell of its own with the whole layer.", "the_layer_alone_in_rev-vdW-DF2": {"copies_by_their_bonds": {"O to 3 Mo": 11, "O to 4 Mo": 1}}, "search": "The learned potential PET-MAD began 18 scans and 40 guesses with the bonds half made, tried tops in 64 further arrangements of the spectators, and refined the lowest. A further search put DFT's top on the clean face among the spectators. DFT tried only the lowest few paths, and a lower one may exist. Moves between sites, of the spectators too, are taken to be faster than the step.", "known_errors": ["Against 15 barriers of small molecules on Ru, Rh, Ir and NiAl, derived from measurements (three are those of functionals that match molecular beams, one of them RPBE), the mean absolute error was 0.41 eV (46% of the mean size) in rev-vdW-DF2, 0.50 (55%) in r²SCAN+rVV10, 0.35 (39%) in optB88-vdW and 0.16 (18%) in RPBE. On average rev-vdW-DF2 put the 7 from the gas 0.56 eV (77%) too low, the 5 splittings on the surface 0.29 eV (31%) too low and the 3 recombinations 0.28 eV (22%) too high. In rev-vdW-DF2, 29 differences between them of over 0.2 eV (0.87 on average) were 58% off, and 86% had the right sign. So rev-vdW-DF2 missed our pass mark (0.2 eV and 25%, with differences under 50% off and 85% right in sign). RPBE met it. Trends between faces are barely tested. No measured case had a halogen, a precursor or a large ligand, or was on Mo or a silicide.", "In all 26 whole reactions that were checked against tabulated enthalpies (of metal halides, carbonyls and RuO₄), all four methods put the way from the gaseous precursor to the film too far uphill, by a mean 1.6 to 1.9 eV a molecule (47% to 57% of the mean size). Their spread doesn't show this error, and how it's shared among the steps is unknown.", "That check is of clean faces. Among spectators only two values were checked, water's binding among O on Ru and CO's barrier to burning among O on Rh (with 0.44 of a layer, against the measured 0.5), and the mean absolute error was 0.18 eV (20% of the mean size) in rev-vdW-DF2, 0.33 (37%) in r²SCAN+rVV10, 0.18 (21%) in optB88-vdW and 0.27 (30%) in RPBE. These are too few for a pass.", "A lower arrangement may exist. A fragment that is no step's reactant has seldom had such a start.", "Of 161 random states and tops on covered faces, a search twice as long from another seed found one lower by over 0.1 eV for 29 (18%), by 1.12 eV at most, and only a higher one for 25. It found one for 1 of the 2 that had none.", "In 14 random cases with no spin in the narrower cells, VASP's r²SCAN+rVV10 gave the saddles' heights over their two ends within 0.008 eV of this program's on average (1.0% of their mean size), and 0.04 eV at worst."], "outcome": "The top is a saddle that was converged on DFT's forces, with a negative curvature along its mode. DFT relaxations from its two sides gave the structures before and after it. Those could stop at 0.05 eV/Å, so either may be a shelf and no true minimum.", "top_above_the_reactants_eV": {"covered": {"r²SCAN+rVV10": 1.3, "optB88-vdW": 1.11, "RPBE": 1.08}, "clean": {"rev-vdW-DF2": 0.5, "r²SCAN+rVV10": 0.54, "optB88-vdW": 0.48, "RPBE": 0.47}}, "rise_of_the_top_from_the_clean_face_eV": {"r²SCAN+rVV10": 2.31, "optB88-vdW": 2.23, "RPBE": 2.38, "signs": "agree"}, "rates": {"about": "By transition-state theory, at kT/h over the highest in free energy of the top and the two sides, with no tunnelling, diffusion or count of equivalent paths. Where two fragments meet, a constant is per site, and is to be multiplied by both coverages. The adsorbate's atoms vibrate harmonically on a rigid slab, with imaginary modes and those under 50 cm⁻¹ raised to that, which understates the entropy of what is loosely bound. They leave out the layer's own vibrations and the entropy of its arrangements. The products apart have no energy here, so no rise to them is counted.", "°C": [200, 300, 400], "forward": {"rev-vdW-DF2_zero_point_change_to_the_top_eV": -0.03, "rev-vdW-DF2_prefactor_over_the_top_at_300_°C_per_s": "1.5e+13", "log10_rate_constant_per_s": {"rev-vdW-DF2": [1.0, 3.2, 4.7], "r²SCAN+rVV10": [-0.4, 2.0, 3.7], "optB88-vdW": [1.6, 3.7, 5.1], "RPBE": [1.9, 3.9, 5.3], "range": [2.3, 1.9, 1.6], "range_without_RPBE": [2.0, 1.7, 1.4]}}}, "in_rev-vdW-DF2": {"apart": {"MoOCl*": "Mo to 4 Mo; Cl to 1 Mo; O to 3 Mo", "O*": "O to 3 Mo"}, "along_the_path": {"before": {"eV_against_the_top_on_the_structures_mesh": -0.01, "parting_Mo1–O3_Å": 2.35, "bonded": "Mo to 4 Mo; O to 4 Mo"}, "top": {"eV_against_the_top_on_the_structures_mesh": 0.0, "parting_Mo1–O3_Å": 2.57, "bonded": "Mo to 4 Mo; O to 4 Mo"}, "after": {"eV_against_the_top_on_the_structures_mesh": -0.32, "parting_Mo1–O3_Å": 3.28, "bonded": "Mo to 4 Mo; O to 3 Mo"}}, "at_the_top": {"bonds_to_the_slab_Å": {"Mo1–Mo(s)": [2.44, 2.54, 2.64, 2.65], "O3–Mo(s)": [2.07, 2.12, 2.24, 2.31]}, "own_bonds_Å": {"Mo1–Cl2": 2.27}, "bader_charge_e": -0.97, "bader_charges_e": {"Mo1": 0.59, "Cl2": -0.47, "O3": -1.08}, "work_function_eV": {"the_layer_alone": 5.94, "with_it": 6.21}, "wavenumbers_cm-1": "21 43 74 147 164 209 363 388 463", "to_the_nearest_spectators_Å": ["O3–O(l) 2.49", "O3–O(l) 2.94", "O3–O(l) 3.16"], "structure_Å": "Mo1 0.00 0.00 1.61; Cl2 1.26 -0.01 3.49; O3 -2.48 0.19 0.95; Mo(s) -1.26 -1.35 -0.13; Mo(s) -1.30 1.51 -0.14; Mo(s) 1.48 -1.14 0.04; Mo(s) 1.31 1.53 -0.10; Mo(s) -3.97 -1.16 0.28; Mo(s) -4.04 1.48 -0.15; O(l) -2.58 -2.29 1.10; O(l) -5.42 0.24 0.87; O(l) -3.86 3.03 1.13"}}, "notes": ["MoCl* is bonded to a spectator, which the reactant and the top weren't allowed to be. So the two sides aren't alike, and no energy or rate is taken from the products."], "doubts": ["Some of these results are doubtful; see the notes after them."], "notes_on_the_results": {"doubts": ["On a rigid slab the saddle has no imaginary mode, so its lowest one is left out of the rates."]}, "run_times": ["a search for a fragment's layers with the learned potential PET-MAD (89 atoms): 1,288 s on 16 vCPUs (AMD EPYC).", "anneals by molecular dynamics, and relaxations with a learned potential, and not DFT (76 atoms): 125 s on one shared H100.", "relaxations with a learned potential, and not DFT (76 atoms): 2 s on one shared H100.", "rev-vdW-DF2 relaxation of a slab in our DFT code, 5 runs (76 atoms): 40 to 75 s each on 16 vCPUs (AMD EPYC).", "rev-vdW-DF2 single point on a slab in our DFT code, with a search for lower electronic states, 3 runs (76 to 79 atoms): 17 to 403 s each on 16 vCPUs (AMD EPYC).", "a search for a fragment's poses with the learned potential PET-MAD (67 atoms): 151 s on 16 vCPUs (AMD EPYC).", "a search for a step's saddles with the learned potential PET-MAD, 3 runs (67 to 79 atoms): 344 to 1,814 s each on 16 vCPUs (AMD EPYC, Intel Xeon).", "a search for a fragment's poses among spectators with the learned potential PET-MAD (79 atoms): 187 s on 16 vCPUs (AMD EPYC).", "rev-vdW-DF2 search for a saddle and its ends in our DFT code, with the learned potential PET-MAD choosing the steps (79 atoms): 889 s on 16 vCPUs (AMD EPYC).", "r²SCAN+rVV10 single point on a slab in our DFT code, with a search for lower electronic states, 2 runs (76 to 79 atoms): 117 to 269 s each on 16 vCPUs (AMD EPYC, Intel Xeon).", "optB88-vdW single point on a slab in our DFT code, with a search for lower electronic states, 2 runs (76 to 79 atoms): 35 to 48 s each on 16 vCPUs (AMD EPYC).", "RPBE single point on a slab in our DFT code, with a search for lower electronic states, 2 runs (76 to 79 atoms): 31 to 63 s each on 16 vCPUs (AMD EPYC).", "rev-vdW-DF2 force constants of an adsorbate by finite differences in our DFT code (79 atoms): 337 s on 16 vCPUs (Intel Xeon)."]}